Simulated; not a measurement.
{"formula": "TlSr5I5", "space_group": "C2/m", "property": "orbital make-up of the electronic states", "method": {"name": "r²SCAN+rVV10, with Löwdin's projections of the states", "program": "our DFT code", "known_error": "In our tests on 61 crystals, our DFT code and VASP agreed within 0.05 eV on a centre and 1 point on a share nine times in ten, but another choice of orbitals often changes a share by 10 to 60% of itself, and typically moves a centre by 0.1 eV, or by 0.3 for an early metal's d and 0.7 for a metal's p."}, "notes": ["Our DFT code projects the states on free atoms' orbitals, made orthogonal by Löwdin's method, and our own script averages over energy, so counts and shares are approximate.", "A shell's centre is the mean energy of the middle 80% of its filled states, over all its element's atoms, and its marks are the means around their 10% and 90% points. Its count includes its share of the bonds, so a formally empty shell has one too.", "Energies are from the valence-band top, and states are counted down to −17 eV. A shell may have gaps between its marks, so its centre is a mean and needn't be a level. Weight in a distant band can pull a mark far out, and the centre too.", "The shares of the highest filled and the lowest empty state are means over any states that are degenerate with them. Those within 0.3 eV can differ, since a flatter band nearby can outweigh that state.", "The rest of the states lies in shells that aren't named, such as most elements' outer s, or in no orbital, as between the atoms. Most metals' empty p shells aren't projected on, so their neighbours' counts and shares take in part of that weight.", "The empty d shell of Sr is projected on for the shares, and not for the counts.", "The d shell of Sr is wide enough to take in part of the neighbours' states, so its weight in the filled states can be too high.", "These states are calculated without spin–orbit coupling, which would split I 5p and Tl 6p, and could mix or swap the make-up of the band edges.", "The remaining notes are on the crystal's structure and ground state.", "The ground state's two gaps alone don't show whether spin–orbit coupling has inverted the bands.", "Without spin–orbit coupling, the gap in r²SCAN+rVV10 of a halide of Tl or Pb is typically about 10% too narrow.", "With spin–orbit coupling a gap in r²SCAN+rVV10 is usually too narrow, unless the bands are inverted, so it needn't be nearer the real one than the gap without."], "values": {"filled_shells": {"Tl 6s": {"electrons_per_atom": 1.6, "centre_eV": -5.99, "lower_mark_eV": -6.3, "upper_mark_eV": -5.2}, "Tl 6p": {"electrons_per_atom": 4.3, "centre_eV": -0.34, "lower_mark_eV": -0.8, "upper_mark_eV": -0.1}, "I 5p": {"electrons_per_atom": 5.7, "centre_eV": -4.9, "lower_mark_eV": -5.6, "upper_mark_eV": -4.3}}, "shares_within_0.3_eV_of_the_valence_band_top_percent": {"Tl 6p": 48, "Sr 4d": 37, "I 5p": 5, "the rest": 11}, "shares_within_0.3_eV_of_the_conduction_band_bottom_percent": {"Sr 4d": 88, "I 5p": 2, "Tl 6p": 1, "the rest": 8}, "shares_of_the_highest_filled_state_percent": {"Tl 6p": 54, "Sr 4d": 27, "I 5p": 10, "the rest": 10}, "shares_of_the_lowest_empty_state_percent": {"Sr 4d": 90, "I 5p": 1, "the rest": 9}}, "structure": {"cell": {"a": 15.654, "b": 6.613, "c": 9.608, "beta": 108.61}, "sites": [["Tl", "2a", 0, 0, 0], ["Sr", "2b", 0, 0.5, 0], ["Sr", "4i", 0.1472, 0, 0.843], ["Sr", "4i", 0.1479, 0, 0.3089], ["I", "2c", 0, 0, 0.5], ["I", "4i", 0.3045, 0, 0.6558], ["I", "4i", 0.3254, 0, 0.1702]], "relaxed_in": "r²SCAN+rVV10", "starting_structure": "a calculated one from the Alexandria database"}, "ground_state": {"method": "r²SCAN+rVV10", "program": "our DFT code", "energy_above_hull_meV_per_atom": 1, "magnetic_order": "none"}, "run_times": {"this_property": ["Our DFT code, r²SCAN+rVV10 single point with density of states, 2 runs (11 atoms, 100 k-points, 486-point k-mesh for the density of states): 49 to 63 s each on 16 vCPUs (Intel Xeon).", "Of these, the runs added for the analysis of the shells (methods run: r²SCAN+rVV10) used 13 vCPU-minutes.", "Of these, the runs added for the analysis of the band edges (methods run: r²SCAN+rVV10) used 17 vCPU-minutes.", "A calculation may also rest on runs that weren't added for it."]}}